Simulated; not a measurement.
{"formula": "HgNpS2", "space_group": "P-3m1", "property": "magnetic ground state among collinear orders", "method": {"name": "r²SCAN+rVV10", "program": "dft", "known_error": "On compounds of Ce, Yb and the actinides in our tests, it told rightly whether a magnet has a net moment or is an antiferromagnet in 29 of 41, and gave moments to 30 of 43 that have no magnetic order."}, "notes": ["The moments are spins alone, and a site's is that within a sphere whose radius is about 0.4 of its atom's shortest bond.", "The values with spin–orbit coupling rest on a further run, with no atom moved and the spins started along c. All the others leave it out. A small change in an actinide's spin doesn't show that the coupling matters little.", "A partly filled 5f shell has several states in r²SCAN, and a calculation can end in one that is up to 0.1 eV per atom above the lowest, with another gap and another ranking of the magnetic orders.", "The moments on neptunium are the spins alone, without the orbital moment, which opposes the spin and is usually as large or larger. The real moments on neptunium, and their order, may be quite different, or they may vanish.", "r²SCAN puts the filled 5f levels of neptunium too high and the empty ones too low, so the real gap may be much wider than r²SCAN's."], "caution": "Some of these results are doubtful; see the notes after them.", "structure": {"cell": {"a": 4.083, "c": 7.833}, "sites": [["Hg", "1a", 0, 0, 0], ["Np", "1b", 0, 0, 0.5], ["S", "2d", "1/3", "2/3", 0.333]], "relaxed_in": "r²SCAN+rVV10", "starting_structure": "a calculated one from the Alexandria database"}, "values": {"magnetic_order": "ferromagnetic", "kind_of_order_is_decided_in_this_method": true, "net_moment_μB_per_formula_unit": 3.0, "magnetisation_T": 0.31, "site_moments_μB": {"Np": 2.97, "S": -0.1}, "with_spin_orbit": {"sizes_of_spin_moments_μB": {"Np": 2.8}, "net_spin_moment_μB_per_formula_unit": 2.87}, "without_it_on_the_same_k_points": {"sizes_of_spin_moments_μB": {"Np": 2.97}, "net_spin_moment_μB_per_formula_unit": 3.0}, "list_of_orders": [{"order": "parallel spins", "energy_meV_per_magnetic_atom": 0}, {"order": "spins opposed in none of the Np–Np pairs at 4.08 Å, none at 7.07 Å and all at 7.83 Å", "energy_meV_per_magnetic_atom": 1.3}, {"order": "spins opposed in 1/3 of the Np–Np pairs at 4.08 Å, 2/3 at 7.07 Å and none at 7.83 Å", "energy_meV_per_magnetic_atom": 19.0}, {"order": "spins opposed in 2/3 of the Np–Np pairs at 4.08 Å, 1/3 at 7.07 Å and all at 7.83 Å", "energy_meV_per_magnetic_atom": 37}]}, "ground_state": {"method": "r²SCAN+rVV10", "program": "dft", "energy_above_hull_meV_per_atom": 178}, "notes_on_the_results": {"notes": ["A run with spin–orbit coupling can settle in several states, so it was started both afresh and from the saved density of a run without the coupling. The start from the density gives the values with the coupling, since it ended 142 meV per Np atom below the fresh start, which had no gap, or one under 0.05 eV. These starts can't rule out a still lower state. Each run that read the density was on the DFT code, and its time includes a repeat of the run that saved it.", "By their coarse meshes of k-points, the list's energies can be several meV off.", "The crystal's relaxation began in space group C2/m with 4 atoms in the primitive cell, and ended within 0.03 Å of the higher symmetry of space group P-3m1.", "The crystal's strongest bonds, judged by their lengths, formed layers before its relaxation, and now form a three-dimensional network.", "This is the lowest state found from 12 collinear starts. The list's distances and energies, per Np, are from rougher runs with fewer k-points, on the structure relaxed from parallel spins. With the two compared states relaxed and with the full k-points, the best other state lies 1.4 meV per Np higher. The list leaves out further states, from +37 up."]}}